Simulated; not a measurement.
{"formula": "CsSr2Cl5", "space_group": "Immm", "property": "refractive index and optical absorption", "method": {"name": "r²SCAN+rVV10 by independent particles, moved to HSE06's gap, without excitons, local fields, phonons or spin–orbit coupling", "program": "dft", "known_error": "In our tests on 54 crystals with direct gaps over 1.2 eV, it missed the refractive index measured below the gap by 3% on average, while Abbe numbers were about a quarter too high, and absorption near the edge was often only half the measured."}, "notes": ["The onsets rest on HSE06's gap, which is too narrow in such halides, and leave out excitons, which lower a real edge and so take back part of that error. In our tests on five, that gap lay from 1.5 eV under the measured edge of absorption to 0.3 above it.", "Coordinates of k are in the reciprocal axes of the conventional cell.", "The remaining notes are on the crystal's structure and ground state.", "The gap of a halide in r²SCAN+rVV10 is typically 25 to 35% too narrow, by our tests."], "values": {"refractive_index_at_long_wavelengths": 1.67, "electronic_permittivity": 2.78, "refractive_index_at_589_nm": 1.69, "refractive_index_at_589_nm_by_polarisation": {"along a": 1.68, "along b": 1.69, "along c": 1.69}, "birefringence_at_long_wavelengths": 0.012, "birefringence_at_589_nm": 0.013, "abbe_number": 50, "onset_of_direct_absorption_at_1_per_μm_eV": 6.59, "onset_above_band_gap_eV": 0.39, "onset_of_direct_absorption_at_10_per_μm_eV": 7.54, "direct_absorption_at_589_nm_per_μm": 0, "efficiency_of_an_ideal_solar_cell_0.5_μm_thick_by_direct_absorption_percent": 0.0}, "structure": {"cell": {"a": 4.407, "b": 7.285, "c": 15.278}, "sites": [["Cs", "2a", 0, 0, 0], ["Sr", "4j", 0.5, 0, 0.3152], ["Cl", "2d", 0.5, 0, 0.5], ["Cl", "8l", 0, 0.2617, 0.3431]], "relaxed_in": "r²SCAN+rVV10", "starting_structure": "a calculated one from the Alexandria database"}, "ground_state": {"method": "r²SCAN+rVV10", "program": "dft", "energy_above_hull_meV_per_atom": 28, "magnetic_order": "none"}, "notes_on_the_results": {"notes": ["Every transition is moved up by 0.89 eV, which makes the least direct gap 6.21 eV, as in HSE06. That is also its band gap, to within 0.02 eV.", "The transition across r²SCAN+rVV10's least direct gap, at the zone-boundary point k = (0, 0, 1), is weak: its Kane energy 2|p|²/m is 0.04 eV, as a mean over polarisations (0.12 along a, 0.00 along b and 0.00 along c). The first transition at that point whose mean Kane energy is 1 eV or more lies 1.46 eV higher.", "Direct absorption that is under 1 per μm, but can still matter in a thick piece, begins at the least direct gap of 6.21 eV.", "Some polarisation reaches 1 per μm at 6.36 eV, and at 6.70 eV all of them do, a spread of 0.34 eV. By axis, it is first reached at 6.36 eV along a, 6.64 eV along b and 6.70 eV along c.", "Up to 13 eV, the mean ε₂, smoothed by 0.1 eV, has peaks of 4.7 at 9.0 eV and 4.3 at 10.3 eV.", "The remaining notes are on the crystal's structure and ground state.", "The crystal lies 28 meV per atom above another structure of this formula, one built by analogy with a form of TlSr₂Cl₅, in space group P2_1/c."]}, "run_times": {"this_property": ["HSE06 single point with band energies (8 atoms, 36 k-points, bands at 3 k-points): 9 s on 16 vCPUs (AMD EPYC).", "r²SCAN+rVV10 single point with independent-particle optics (8 atoms, 64 k-points, 32-point k-mesh for the optics, 86 bands, k·p interpolation between the k-points): 34 s on 4 vCPUs (AMD EPYC).", "r²SCAN+rVV10 single point with independent-particle optics (8 atoms, 64 k-points, 1 k-point for the optics, 34 empty bands): 17 s on 4 vCPUs (AMD EPYC).", "Together these used 5.8 vCPU-minutes."]}}